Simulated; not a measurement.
{"formula": "Gd(SeO4)Cl", "space_group": "C2/m", "property": "effective masses", "method": {"name": "r²SCAN without spin–orbit coupling or phonons, as the bare bands' conductivity masses, averaged over each edge's carriers at 300 K", "program": "The DFT code and BoltzTraP2 26.3.1"}, "notes": ["A carrier's mass is the harmonic mean over directions.", "The distance to the next band is the least at one k-point, among the states within 0.1 eV of the edge.", "A density-of-states mass is that of one band with both spins which would hold as many carriers.", "Spin–orbit coupling on its heavy atoms can change the masses markedly.", "The moments are held in their order, which a real crystal may have lost at 300 K. Another order, even of nearly the same energy, can halve or double a heavy mass.", "Values are capped at 50 mₑ. A heavier mass is only rough, and the interpolation's noise can make it far too light.", "The remaining notes are on the crystal's structure and ground state.", "The gap in r²SCAN is typically 20 to 30% too narrow, by our tests.", "r²SCAN can choose the wrong magnetic order, or give one to a crystal that really has none."], "caution": "Some of these results are doubtful; see the notes after them.", "values": {"electron_mass_mₑ": 5.3, "electron_masses_by_direction_mₑ": {"along b": 3.3, "along c": 4.8, "normal to the bc plane": 20}, "electron_density_of_states_mass_mₑ": 3.9, "effective_density_of_conduction_states_at_300_K_per_cm3": 1.9e+20, "conduction_bottom_at": "Γ", "distance_to_the_next_conduction_band_of_its_spin_eV": 0.14, "distance_to_the_conduction_bottom_of_the_other_spin_eV": 0.14, "hole_mass_mₑ": 1.6, "hole_masses_by_direction_mₑ": {"along c": 0.54, "normal to the bc plane": "over 50", "along b": "over 50"}, "hole_density_of_states_mass_mₑ": 5.5, "effective_density_of_valence_states_at_300_K_per_cm3": 3.2e+20, "valence_top_at": "Γ", "distance_to_the_next_valence_band_of_its_spin_eV": 0.29, "distance_to_the_valence_top_of_the_other_spin_eV": 0.05}, "structure": {"cell": {"a": 9.983, "b": 7.155, "c": 6.672, "beta": 104.46}, "sites": [["Gd", "4i", 0.2233, 0, 0.1293], ["Se", "4i", 0.364, 0, 0.7318], ["Cl", "4i", 0.0214, 0, 0.7647], ["O", "4i", 0.2777, 0, 0.492], ["O", "4i", 0.4706, 0, 0.2422], ["O", "8j", 0.1856, 0.3235, 0.14]], "relaxed_in": "r²SCAN", "starting_structure": "a calculated one from the Open Quantum Materials Database"}, "ground_state": {"method": "r²SCAN", "program": "dft", "energy_above_hull_meV_per_atom": 0, "magnetic_order": "ferromagnetic", "kind_of_order_is_decided_in_this_method": false}, "notes_on_the_results": {"notes": ["Holes, whose edge lies at Γ: 0.54 mₑ along c, 150 normal to the bc plane and 280 along b, with a harmonic mean of 1.60. Their density-of-states mass, that of one band with both spins which would hold as many carriers as all their valleys do, is 5.49 mₑ. At the edge's own wavevector, the next band of its spin lies 0.42 eV lower. Among the states within 0.1 eV of the edge, that vertical distance falls to about 0.29 eV. The other spin's edge lies about 0.05 eV lower.", "HSE06 puts a band edge in another valley, so the masses may differ from these.", "HSE06 puts the conduction bottom in the other spin, so the electrons' masses may differ from these.", "The remaining notes are on the crystal's structure and ground state.", "The magnetic order is undecided, since the lowest states are too close to rank with confidence.", "The gap depends on the order: in r²SCAN and on the same k-points, another state, with opposed spins and no net moment, has a gap that is 0.10 eV wider."], "on_the_method": {"known_error": "We have no test on magnets or on bands as narrow as its electrons', whose masses depend strongly on the functional, and whose real carriers often hop as small polarons."}}, "run_times": {"this_property": ["r²SCAN single point with band energies, 5 runs (14 atoms, 180 k-points, spin-polarised): from 9 s (bands at 72 k-points) to 43 s (bands at 295 k-points) on 16 vCPUs, summing to 2.3 min.", "BoltzTraP2, band interpolation and Boltzmann transport (14 atoms, 19 bands, 596 irreducible k-points): 21 s on 4 vCPUs (Intel Xeon).", "Together these used 38 vCPU-minutes."]}}